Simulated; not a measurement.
{"material": "amorphous Al₅₁Ti₂₉La₂₀ oxide", "family": "amorphous high-κ oxides", "design": {"base": "Al", "second": "Ti", "second_percent": 29, "third": "La", "third_percent": 20, "fourth": null, "fourth_percent": 0, "nitrogen": 0}, "nominal_atomic_percent": {"Al": 19.28, "La": 7.56, "O": 62.19, "Ti": 10.96}, "method": "One cell of this glass, which learned potentials quenched from the melt and DFT then relaxed. One cell's values scatter about the glass's. Springs kept the hot anions from pairing. So fast a quench leaves more disorder than a real glass has, and the composition may really crystallise or unmix. VASP then calculated the cells in r²SCAN+rVV10 at one k-point, without spin. A cell counts as relaxed if no force is over 0.15 eV/Å. A learned potential proposes how the ions follow a strain or a field, and directions in which it slides are pinned. That can leave one cell's modulus a fifth too high. The moduli are Voigt's averages, an upper bound. Neighbours are counted within 1.32 times the cation's usual distance to its three nearest anions, and their means are over the cations. The mean bond length averages each kind of bond's median. The formation energy is from the elements' crystals and molecules, whose runs had their own cutoff and k-meshes, with no correction. The electrons' responses are plain r²SCAN's. The spectrum is of independent electrons on a finer mesh, with the empty bands raised by HSE06's shift. Tauc's line is fitted where α is 30,000 to 200,000 per cm, and no gap is given where it ends well below the cells' lowest transitions. The index is at 633 nm, from ε∞ in a finite field, with that spectrum's dispersion.", "check_against_measurements": {"summary": "Against measurements on dense films and bulk glasses of oxides and oxynitrides, this method's mean error, and its root-mean-square error in a change, were: density 1% low and 5% (45 cases); Young's modulus 18% low and 21% (29 cases); index 1% high and 3% (34 cases); dielectric constant κ 3% low and 37% (76 cases); Tauc gap 13% low and 23% (31 cases, and 1 with no value). Over amorphous materials of all sorts, they were 1% high and 2% for 50 bond lengths, and 1% high and 13% for 53 coordination numbers. No formation energy or thermal conductivity was compared.", "properties": {"density": {"bar": "met", "least_change_taken_as_resolved": "12%"}, "Young's modulus": {"bar": "missed, with an error in a change of 21% (23% among films), against a bar of 11% and 64% for predicting no change", "least_change_taken_as_resolved": "26%"}, "refractive index": {"bar": "missed, with an error in a change of 4.1% among films, against a bar of 3.5% and 19% for predicting no change", "least_change_taken_as_resolved": "7%"}, "dielectric constant κ": {"bar": "missed, with an error in a change of 37% (45% among films), against a bar of 15% and 90% for predicting no change", "least_change_taken_as_resolved": "57%"}, "Tauc gap": {"bar": "missed, with an error in a change of 23%, against a bar of 9% and 39% for predicting no change", "least_change_taken_as_resolved": "26%"}, "mean bond length": {"bar": "missed, with an error in a change of 2.7% among films, against a bar of 2% and 22% for predicting no change", "least_change_taken_as_resolved": "4%"}, "mean coordination number": {"bar": "missed, with an error in a change of 13% (15% among films), against a bar of 10% and 69% for predicting no change", "least_change_taken_as_resolved": "17%"}}}, "atoms_in_the_cell": {"Al": 19, "La": 7, "O": 61, "Ti": 11}, "density_g_per_cm3": 4.098, "youngs_modulus_gpa": 106.218, "mean_coordination": 5.297, "mean_bond_length_angstrom": 2.039, "formation_energy_ev_per_atom": -3.378, "static_dielectric_constant": 13.854, "refractive_index": 1.935, "tauc_gap_ev": 4.684, "bulk_modulus_gpa": 94.757, "shear_modulus_gpa": 40.443, "electronic_dielectric_constant": 3.625, "hse06_gap_between_levels_at_gamma_ev": 4.284, "failures": [], "structure_from_the_learned_potential": {"cubic_cell_side_angstrom": 10.663, "positions_angstrom": {"Al": [[5.56, 9.567, 4.094], [7.689, 9.886, 8.362], [5.273, 8.635, 6.626], [2.261, 8.684, 7.839], [2.988, 4.402, 7.715], [9.477, 1.999, 3.008], [7.471, 3.843, 4.877], [5.721, 0.851, 9.608], [8.034, 4.434, 1.87], [9.731, 6.046, 3.896], [7.822, 5.723, 9.914], [1.266, 5.427, 9.715], [7.591, 2.88, 7.505], [1.794, 0.36, 2.54], [9.659, 9.7, 3.622], [4.319, 3.934, 5.289], [7.789, 0.578, 5.444], [9.662, 7.512, 8.28], [4.622, 2.361, 7.638]], "La": [[4.79, 5.851, 2.898], [1.592, 4.122, 2.127], [10.6, 0.895, 7.299], [2.685, 0.996, 9.909], [4.589, 2.153, 2.703], [9.345, 10.267, 0.39], [4.901, 7.358, 9.403]], "O": [[8.264, 5.564, 4.735], [7.35, 0.232, 9.787], [4.016, 5.762, 5.097], [6.906, 9.81, 5.102], [4.579, 4.11, 7.037], [10.443, 9.924, 5.316], [1.929, 4.571, 6.33], [6.241, 8.992, 8.052], [2.629, 9.619, 1.661], [1.439, 6.196, 0.637], [2.763, 0.493, 3.986], [2.394, 1.712, 1.559], [8.773, 0.667, 3.953], [2.163, 10.345, 7.249], [9.767, 5.551, 2.176], [10.429, 6.336, 9.444], [0.138, 1.138, 9.745], [4.387, 9.623, 5.421], [8.405, 7.103, 0.318], [8.362, 3.386, 3.315], [7.381, 4.461, 6.715], [0.398, 2.582, 3.51], [8.33, 0.27, 7.099], [3.133, 3.612, 3.914], [4.336, 1.936, 5.843], [8.425, 9.108, 2.379], [6.197, 7.182, 6.102], [4.902, 1.953, 0.116], [3.96, 4.286, 1.089], [4.655, 10.165, 10.547], [3.836, 8.016, 7.508], [6.2, 2.539, 8.578], [2.309, 8.684, 9.68], [8.05, 6.498, 8.38], [5.219, 10.577, 2.68], [3.063, 2.848, 8.559], [5.673, 8.138, 3.021], [6.461, 3.572, 1.456], [9.289, 7.318, 6.487], [9.366, 2.016, 1.189], [5.78, 3.91, 4.257], [9.128, 9.061, 8.956], [7.149, 5.987, 2.243], [1.663, 1.814, 5.979], [6.255, 8.428, 0.548], [1.836, 7.698, 5.414], [0.482, 5.142, 4.424], [6.096, 5.347, 9.948], [0.596, 8.163, 7.629], [3.873, 7.517, 0.946], [8.646, 4.422, 0.127], [8.993, 2.757, 8.6], [0.109, 10.569, 2.512], [2.467, 6.227, 3.063], [10.029, 7.802, 3.976], [0.169, 8.335, 0.951], [2.724, 5.674, 8.857], [0.73, 3.83, 10.266], [4.519, 0.706, 8.308], [7.332, 2.24, 5.793], [10.0, 2.914, 6.108]], "Ti": [[7.265, 7.798, 1.881], [9.853, 2.805, 10.192], [2.101, 8.09, 0.692], [7.663, 6.282, 6.459], [0.123, 8.228, 5.723], [2.237, 6.02, 4.852], [5.362, 3.763, 0.075], [0.793, 3.298, 5.272], [3.095, 0.548, 5.744], [4.685, 9.284, 1.398], [10.161, 6.694, 0.715]]}}, "structure_relaxed_by_dft": {"cubic_cell_side_angstrom": 10.658, "positions_angstrom": {"Al": [[5.563, 9.559, 4.088], [7.693, 9.879, 8.356], [5.264, 8.623, 6.624], [2.255, 8.679, 7.851], [2.985, 4.398, 7.711], [9.474, 2.001, 3.008], [7.473, 3.846, 4.874], [5.723, 0.858, 9.588], [8.009, 4.422, 1.87], [9.724, 6.045, 3.893], [7.821, 5.71, 9.914], [1.255, 5.422, 9.706], [7.602, 2.857, 7.489], [1.799, 0.344, 2.544], [9.65, 9.694, 3.631], [4.317, 3.932, 5.285], [7.79, 0.579, 5.435], [9.657, 7.498, 8.274], [4.62, 2.357, 7.619]], "La": [[4.788, 5.847, 2.892], [1.596, 4.115, 2.109], [10.597, 0.902, 7.305], [2.686, 0.979, 9.909], [4.584, 2.159, 2.705], [9.328, 10.264, 0.396], [4.904, 7.364, 9.392]], "O": [[8.264, 5.557, 4.737], [7.352, 0.236, 9.779], [4.012, 5.762, 5.092], [6.924, 9.8, 5.079], [4.578, 4.11, 7.033], [10.421, 9.922, 5.333], [1.943, 4.562, 6.316], [6.237, 8.996, 8.047], [2.641, 9.614, 1.664], [1.438, 6.2, 0.628], [2.747, 0.476, 4.002], [2.395, 1.704, 1.565], [8.772, 0.673, 3.948], [2.145, 10.338, 7.26], [9.768, 5.549, 2.172], [10.409, 6.329, 9.448], [0.144, 1.121, 9.747], [4.398, 9.621, 5.422], [8.404, 7.092, 0.319], [8.363, 3.387, 3.309], [7.388, 4.451, 6.727], [0.396, 2.589, 3.515], [8.314, 0.29, 7.099], [3.136, 3.621, 3.901], [4.33, 1.946, 5.822], [8.417, 9.11, 2.383], [6.193, 7.173, 6.113], [4.9, 1.963, 0.107], [3.924, 4.301, 1.076], [4.667, 10.168, 10.531], [3.824, 8.014, 7.499], [6.205, 2.51, 8.548], [2.313, 8.691, 9.682], [8.039, 6.497, 8.384], [5.218, 10.575, 2.677], [3.053, 2.837, 8.54], [5.668, 8.132, 3.016], [6.418, 3.583, 1.485], [9.287, 7.306, 6.486], [9.364, 2.003, 1.195], [5.782, 3.918, 4.256], [9.137, 9.059, 8.939], [7.152, 5.982, 2.253], [1.664, 1.816, 5.98], [6.259, 8.426, 0.549], [1.838, 7.717, 5.379], [0.481, 5.151, 4.43], [6.087, 5.352, 9.961], [0.608, 8.118, 7.621], [3.884, 7.514, 0.937], [8.614, 4.391, 0.133], [9.007, 2.747, 8.587], [0.113, 10.556, 2.521], [2.461, 6.23, 3.049], [10.009, 7.804, 3.981], [0.181, 8.343, 0.965], [2.72, 5.669, 8.855], [0.717, 3.826, 10.263], [4.514, 0.7, 8.284], [7.334, 2.241, 5.773], [9.979, 2.928, 6.095]], "Ti": [[7.268, 7.787, 1.884], [9.847, 2.786, 10.188], [2.113, 8.083, 0.7], [7.664, 6.267, 6.465], [0.124, 8.219, 5.721], [2.237, 6.029, 4.839], [5.333, 3.777, 0.085], [0.785, 3.303, 5.266], [3.083, 0.551, 5.757], [4.695, 9.282, 1.389], [10.165, 6.708, 0.727]]}}, "run_times": ["melt and quench on the learned potential PET-MAD-S 1.6 (with VASP's single points, to correct its pressure), 6 runs (98 to 103 atoms): 4,591 to 7,649 s each on 4 vCPUs (AMD EPYC).", "r²SCAN+rVV10 relaxation in VASP, 6 runs (98 to 103 atoms): 318 to 1,140 s each on 16 vCPUs (AMD EPYC, Intel Xeon).", "r²SCAN response to a field in VASP, 4 runs (98 to 103 atoms): 959 to 2,683 s each on 16 vCPUs (AMD EPYC, Intel Xeon).", "r²SCAN+rVV10 force constants in VASP, 4 runs (98 to 103 atoms): 591 to 858 s each on 16 vCPUs (AMD EPYC, Intel Xeon).", "r²SCAN+rVV10 elastic constants in VASP, with no result: 1,912 s on 16 vCPUs (AMD EPYC).", "HSE06 levels in VASP, 4 runs (98 to 103 atoms): 217 to 337 s each on 16 vCPUs (AMD EPYC, Intel Xeon).", "r²SCAN optical spectrum in VASP, 4 runs (98 to 103 atoms): 845 to 1,872 s each on 16 vCPUs (AMD EPYC).", "r²SCAN+rVV10 elastic constants in VASP, 5 runs (98 to 103 atoms): 849 to 2,222 s each on 16 vCPUs (AMD EPYC, Intel Xeon)."]}